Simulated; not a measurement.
{"formula": "Ba2Bi2O2Te3", "space_group": "C2/m", "property": "effective masses", "method": {"name": "r²SCAN+rVV10 without spin–orbit coupling or phonons, as the bare bands' conductivity masses, averaged over each edge's carriers at 300 K", "program": "The DFT code and BoltzTraP2 26.3.1"}, "notes": ["A carrier's mass is the harmonic mean over directions.", "The distance to the next band is the least at one k-point, among the states within 0.1 eV of the edge.", "Spin–orbit coupling on its heavy atoms can change the masses markedly.", "Coordinates of k are in the reciprocal axes of the conventional cell.", "The remaining notes are on the crystal's structure and ground state.", "Without spin–orbit coupling, the gap in r²SCAN+rVV10 of a compound of Pb, Bi or Po can be far wider than the real one, as it is in PbTe and Bi₂Te₃.", "With spin–orbit coupling a gap in r²SCAN+rVV10 is usually too narrow, so it needn't be nearer the real one than the gap without."], "caution": "Some of these results are doubtful; see the notes after them.", "structure": {"cell": {"a": 14.518, "b": 4.378, "c": 9.961, "beta": 121.57}, "sites": [["Ba", "4i", 0.1124, 0, 0.4072], ["Bi", "4i", 0.3136, 0, 0.8603], ["O", "4i", 0.3126, 0, 0.648], ["Te", "2a", 0, 0, 0], ["Te", "4i", 0.3637, 0, 0.2655]], "relaxed_in": "r²SCAN+rVV10", "starting_structure": "a calculated one, made by putting other elements into a structure from the Materials Project or the Crystallography Open Database and relaxing it with the learned potential PET-OMat"}, "values": {"electron_mass_mₑ": 0.33, "electron_masses_by_direction_mₑ": {"along b": 0.12, "at 14° from the normal to the bc plane": 1.5, "at 14° from c": 5.1}, "electron_density_of_states_mass_mₑ": 1.6, "effective_density_of_conduction_states_at_300_K_per_cm3": 5.2e+19, "conduction_bottom_at": "zone-boundary point k = (1, 0, 0)", "distance_to_the_next_conduction_band_eV": 0.13, "hole_mass_mₑ": 0.37, "hole_masses_by_direction_mₑ": {"normal to the bc plane": 0.25, "along b": 0.29, "along c": 1.4}, "hole_density_of_states_mass_mₑ": 0.8, "effective_density_of_valence_states_at_300_K_per_cm3": 1.8e+19, "valence_top_at": "near k = (0.04, 0.23, 0.46)", "distance_to_the_next_valence_band_eV": 0.44}, "ground_state": {"method": "r²SCAN+rVV10", "program": "dft", "energy_above_hull_meV_per_atom": 0, "magnetic_order": "none"}, "notes_on_the_results": {"on_the_method": {"known_error": "Spin–orbit coupling takes much of this crystal's gap, so these masses can be far off, which our tests don't cover."}}, "run_times": {"this_property": ["r²SCAN+rVV10 single point with band energies, 6 runs (9 atoms, 48 k-points): from 7 s (bands at 58 k-points) to 17 s (bands at 320 k-points) on 16 vCPUs (AMD EPYC), summing to 81 s.", "r²SCAN+rVV10 single point with band energies (9 atoms, 48 k-points, bands at 2 k-points): 9 s on 4 vCPUs (AMD EPYC).", "BoltzTraP2, band interpolation and Boltzmann transport (9 atoms, 4 bands, 709 irreducible k-points): 29 s on 4 vCPUs (AMD EPYC).", "Together these used 24 vCPU-minutes."]}}